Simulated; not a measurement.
{"material": "Si₀.₃₁₂₅Ge₀.₆₈₇₅/Ge on Ge(110)", "family": "junctions of silicon, germanium and tin", "design": {"substrate": "Ge", "face": "110", "first": "Si0.3125Ge0.6875", "second": "Ge"}, "junction": "Si₀.₃₁₂₅Ge₀.₆₈₇₅/Ge on Ge(110)", "substrate": "Ge", "face": "110", "method": "VASP. Each layer is strained to the substrate's lattice and relaxed in r²SCAN+rVV10. Its band edges are HSE06's, plus the shift that spin–orbit coupling gives the valence edge in r²SCAN. A superlattice of the two, relaxed in r²SCAN, lines them up. An alloy's conduction edge is the centre of its lowest unfolded valley. Its valence edge comes from the centre of its cell's three top levels, split again by the standard three-band formula, with its parents' calculated splitting under this strain and the cell's own strength of spin–orbit coupling.", "check_against_measurements": {"summary": "Against 19 measured junctions on (001), the barrier for holes missed by 0.10 eV on average, which passed narrowly. Most were measured by only one laboratory each, 17 have pure silicon as one side, and only three differ in tin, by up to 10%. The four barriers for electrons all join silicon to alloys with at most 35% germanium, so those in germanium-rich or tin alloys are unchecked, as are junctions of germanium with its tin alloys, the (110) face and the gaps.", "properties": {"barrier for holes": {"bar": "met", "least_change_taken_as_resolved": "0.2 eV"}, "barrier for electrons": {"bar": "missed, with only four measured junctions against the six needed, though those were 0.05 eV off on average", "least_change_taken_as_resolved": "0.2 eV"}}}, "limits": "The atoms are at rest and the interfaces abrupt. Each layer is taken as coherent and uniform, whether or not it could be grown so. This method's gaps are mostly too small, by up to about 0.3 eV in cubic III–V compounds, 0.5 in cubic II–VI ones and 0.9 in ZnO, so it can close a narrow gap that is really open. Against the centre of the top levels in cells of 256 atoms, in r²SCAN without spin–orbit coupling, an alloy's valence edge was mostly within 0.04 eV, but up to 0.12 too low in alloys of very unlike anions, whose highest, partly localised level lay up to 0.18 above it. The small cell also mixes the valleys, so the conduction edge can lie 0.3 eV above the cell's lowest level, and is then uncertain by about 0.1.", "definition": "A barrier is the step in energy that a carrier meets in passing from the first layer into the second, as the mean of the superlattice's two interfaces. For electrons it is the second layer's conduction edge less the first's, and for holes the first layer's valence edge less the second's.", "barriers_eV": {"HSE06": {"electrons": 0.03, "holes": -0.152}, "HSE06 with spin–orbit coupling": {"electrons": 0.03, "holes": -0.207}}, "alignment_as_calculated": "of type II, with electrons in the first layer and holes in the second, whose edges lie 0.69 eV apart, though its smaller barrier is near enough to zero for the method's error to change the type", "first_layer": {"material": "Si0.3125Ge0.6875", "cell": "one special quasirandom structure of 32 atoms", "unstrained_a_by_Vegards_law_A": 5.582, "mean_strain_in_plane_percent": 1.22, "strain_along_growth_axis_percent": -0.68, "mean_tensile_stress_in_plane_GPa": 2.5, "mean_bond_lengths_A": {"Ge–Ge": 2.456, "Si–Ge": 2.418, "Si–Si": 2.376}, "band_gap_eV": {"HSE06": 0.933, "HSE06 with spin–orbit coupling": 0.893}, "HSE06_valleys_above_conduction_edge_eV": {"L": [0.0, 0.0, 0.2, 0.21], "Δ": [0.01, 0.02, 0.05], "X": [0.13, 0.13, 0.1], "Γ": [0.62]}, "splitting_of_top_two_valence_bands_from_its_parents_under_this_strain_eV": 0.113, "small_cells_own_highest_level_above_the_valence_edge_eV": 0.014, "structure_before_relaxing": {"cell_A": [[7.99, 0.0, 0.0], [0.0, 11.3, 0.0], [0.0, 0.0, 7.837]], "symbols": ["Si", "Si", "Ge", "Ge", "Ge", "Ge", "Ge", "Si", "Si", "Ge", "Si", "Si", "Ge", "Ge", "Ge", "Ge", "Si", "Ge", "Ge", "Ge", "Ge", "Ge", "Ge", "Ge", "Ge", "Ge", "Si", "Ge", "Ge", "Ge", "Si", "Si"], "positions_A": [[0.0, 0.0, 0.98], [0.0, 1.412, 2.939], [1.998, 2.825, 2.939], [1.998, 4.238, 0.98], [0.0, 0.0, 4.898], [0.0, 1.412, 6.857], [1.998, 2.825, 6.857], [1.998, 4.238, 4.898], [0.0, 5.65, 0.98], [0.0, 7.062, 2.939], [1.998, 8.475, 2.939], [1.998, 9.888, 0.98], [0.0, 5.65, 4.898], [0.0, 7.062, 6.857], [1.998, 8.475, 6.857], [1.998, 9.888, 4.898], [3.995, 0.0, 0.98], [3.995, 1.412, 2.939], [5.993, 2.825, 2.939], [5.993, 4.238, 0.98], [3.995, 0.0, 4.898], [3.995, 1.412, 6.857], [5.993, 2.825, 6.857], [5.993, 4.238, 4.898], [3.995, 5.65, 0.98], [3.995, 7.062, 2.939], [5.993, 8.475, 2.939], [5.993, 9.888, 0.98], [3.995, 5.65, 4.898], [3.995, 7.062, 6.857], [5.993, 8.475, 6.857], [5.993, 9.888, 4.898]]}, "structure_after_relaxing": {"cell_A": [[7.99, 0.0, 0.0], [0.0, 11.3, 0.0], [0.0, 0.0, 7.841]], "symbols": ["Si", "Si", "Ge", "Ge", "Ge", "Ge", "Ge", "Si", "Si", "Ge", "Si", "Si", "Ge", "Ge", "Ge", "Ge", "Si", "Ge", "Ge", "Ge", "Ge", "Ge", "Ge", "Ge", "Ge", "Ge", "Si", "Ge", "Ge", "Ge", "Si", "Si"], "positions_A": [[0.026, -0.017, 1.009], [0.001, 1.383, 2.918], [1.966, 2.806, 2.959], [1.967, 4.274, 0.985], [-0.031, -0.026, 4.87], [0.006, 1.38, 6.883], [1.993, 2.831, 6.842], [1.993, 4.237, 4.895], [-0.007, 5.671, 0.985], [0.003, 7.104, 2.914], [1.993, 8.497, 2.905], [1.994, 9.921, 1.011], [0.027, 5.644, 4.895], [-0.025, 7.081, 6.886], [1.989, 8.501, 6.899], [1.989, 9.871, 4.871], [3.969, -0.038, 0.986], [3.994, 1.39, 2.914], [6.024, 2.781, 2.923], [6.026, 4.268, 0.99], [4.025, -0.048, 4.897], [3.989, 1.384, 6.889], [5.997, 2.805, 6.878], [5.997, 4.229, 4.891], [4.004, 5.664, 0.988], [3.992, 7.128, 2.939], [5.997, 8.491, 2.957], [5.996, 9.901, 0.985], [3.968, 5.639, 4.889], [4.019, 7.102, 6.858], [6.001, 8.496, 6.844], [6.001, 9.849, 4.896]]}}, "second_layer": {"material": "Ge", "cell": "four atoms", "unstrained_a_by_Vegards_law_A": 5.65, "mean_strain_in_plane_percent": 0.0, "strain_along_growth_axis_percent": -0.0, "mean_tensile_stress_in_plane_GPa": -0.1, "mean_bond_lengths_A": {"Ge–Ge": 2.447}, "band_gap_eV": {"HSE06": 0.812, "HSE06 with spin–orbit coupling": 0.716}, "HSE06_valleys_above_conduction_edge_eV": {"L": [-0.0, -0.0, 0.0, 0.0], "Γ": [0.09], "Δ": [0.24, 0.24, 0.24], "X": [0.44, 0.44, 0.44]}, "r2SCAN_splitting_of_top_two_valence_bands_eV": 0.0, "structure_before_relaxing": {"cell_A": [[3.995, 0.0, 0.0], [0.0, 5.65, 0.0], [0.0, 0.0, 3.995]], "symbols": ["Ge", "Ge", "Ge", "Ge"], "positions_A": [[0.0, 0.0, 0.999], [0.0, 1.412, 2.996], [1.998, 2.825, 2.996], [1.998, 4.238, 0.999]]}, "structure_after_relaxing": {"cell_A": [[3.995, 0.0, 0.0], [0.0, 5.65, 0.0], [0.0, 0.0, 3.995]], "symbols": ["Ge", "Ge", "Ge", "Ge"], "positions_A": [[0.0, 0.0, 0.999], [0.0, 1.412, 2.996], [1.998, 2.825, 2.996], [1.998, 4.238, 0.999]]}}, "superlattice_before_relaxing": {"cell_A": [[7.99, 0.0, 0.0], [0.0, 11.3, 0.0], [0.0, 0.0, 31.662]], "symbols": ["Si", "Si", "Ge", "Ge", "Ge", "Ge", "Ge", "Si", "Si", "Ge", "Si", "Si", "Ge", "Ge", "Ge", "Ge", "Si", "Ge", "Ge", "Ge", "Ge", "Ge", "Ge", "Ge", "Ge", "Ge", "Si", "Ge", "Ge", "Ge", "Si", "Si", "Si", "Si", "Ge", "Ge", "Ge", "Ge", "Ge", "Si", "Si", "Ge", "Si", "Si", "Ge", "Ge", "Ge", "Ge", "Si", "Ge", "Ge", "Ge", "Ge", "Ge", "Ge", "Ge", "Ge", "Ge", "Si", "Ge", "Ge", "Ge", "Si", "Si", "Ge", "Ge", "Ge", "Ge", "Ge", "Ge", "Ge", "Ge", "Ge", "Ge", "Ge", "Ge", "Ge", "Ge", "Ge", "Ge", "Ge", "Ge", "Ge", "Ge", "Ge", "Ge", "Ge", "Ge", "Ge", "Ge", "Ge", "Ge", "Ge", "Ge", "Ge", "Ge", "Ge", "Ge", "Ge", "Ge", "Ge", "Ge", "Ge", "Ge", "Ge", "Ge", "Ge", "Ge", "Ge", "Ge", "Ge", "Ge", "Ge", "Ge", "Ge", "Ge", "Ge", "Ge", "Ge", "Ge", "Ge", "Ge", "Ge", "Ge", "Ge", "Ge", "Ge", "Ge"], "positions_A": [[0.026, 11.283, 1.009], [0.001, 1.383, 2.918], [1.966, 2.806, 2.959], [1.967, 4.274, 0.985], [7.96, 11.274, 4.87], [0.006, 1.38, 6.883], [1.993, 2.831, 6.842], [1.993, 4.237, 4.895], [7.983, 5.671, 0.985], [0.003, 7.104, 2.914], [1.993, 8.497, 2.905], [1.994, 9.921, 1.011], [0.027, 5.644, 4.895], [7.966, 7.081, 6.886], [1.989, 8.501, 6.899], [1.989, 9.871, 4.871], [3.969, 11.262, 0.986], [3.994, 1.39, 2.914], [6.024, 2.781, 2.923], [6.026, 4.268, 0.99], [4.025, 11.252, 4.897], [3.989, 1.384, 6.889], [5.997, 2.805, 6.878], [5.997, 4.229, 4.891], [4.004, 5.664, 0.988], [3.992, 7.128, 2.939], [5.997, 8.491, 2.957], [5.996, 9.901, 0.985], [3.968, 5.639, 4.889], [4.019, 7.102, 6.858], [6.001, 8.496, 6.844], [6.001, 9.849, 4.896], [0.026, 11.283, 8.85], [0.001, 1.383, 10.759], [1.966, 2.806, 10.799], [1.967, 4.274, 8.825], [7.96, 11.274, 12.711], [0.006, 1.38, 14.724], [1.993, 2.831, 14.682], [1.993, 4.237, 12.735], [7.983, 5.671, 8.825], [0.003, 7.104, 10.754], [1.993, 8.497, 10.745], [1.994, 9.921, 8.852], [0.027, 5.644, 12.736], [7.966, 7.081, 14.726], [1.989, 8.501, 14.739], [1.989, 9.871, 12.712], [3.969, 11.262, 8.827], [3.994, 1.39, 10.754], [6.024, 2.781, 10.764], [6.026, 4.268, 8.83], [4.025, 11.252, 12.738], [3.989, 1.384, 14.73], [5.997, 2.805, 14.719], [5.997, 4.229, 12.732], [4.004, 5.664, 8.829], [3.992, 7.128, 10.78], [5.997, 8.491, 10.798], [5.996, 9.901, 8.826], [3.968, 5.639, 12.73], [4.019, 7.102, 14.699], [6.001, 8.496, 14.684], [6.001, 9.849, 12.737], [7.99, 0.0, 16.68], [7.99, 1.412, 18.678], [1.998, 2.825, 18.678], [1.998, 4.238, 16.68], [7.99, 0.0, 20.675], [7.99, 1.412, 22.673], [1.998, 2.825, 22.673], [1.998, 4.238, 20.675], [7.99, 0.0, 24.67], [7.99, 1.412, 26.668], [1.998, 2.825, 26.668], [1.998, 4.238, 24.67], [7.99, 0.0, 28.666], [7.99, 1.412, 30.663], [1.998, 2.825, 30.663], [1.998, 4.238, 28.666], [7.99, 5.65, 16.68], [7.99, 7.062, 18.678], [1.998, 8.475, 18.678], [1.998, 9.888, 16.68], [7.99, 5.65, 20.675], [7.99, 7.062, 22.673], [1.998, 8.475, 22.673], [1.998, 9.888, 20.675], [7.99, 5.65, 24.67], [7.99, 7.062, 26.668], [1.998, 8.475, 26.668], [1.998, 9.888, 24.67], [7.99, 5.65, 28.666], [7.99, 7.062, 30.663], [1.998, 8.475, 30.663], [1.998, 9.888, 28.666], [3.995, 0.0, 16.68], [3.995, 1.412, 18.678], [5.993, 2.825, 18.678], [5.993, 4.238, 16.68], [3.995, 0.0, 20.675], [3.995, 1.412, 22.673], [5.993, 2.825, 22.673], [5.993, 4.238, 20.675], [3.995, 0.0, 24.67], [3.995, 1.412, 26.668], [5.993, 2.825, 26.668], [5.993, 4.238, 24.67], [3.995, 0.0, 28.666], [3.995, 1.412, 30.663], [5.993, 2.825, 30.663], [5.993, 4.238, 28.666], [3.995, 5.65, 16.68], [3.995, 7.062, 18.678], [5.993, 8.475, 18.678], [5.993, 9.888, 16.68], [3.995, 5.65, 20.675], [3.995, 7.062, 22.673], [5.993, 8.475, 22.673], [5.993, 9.888, 20.675], [3.995, 5.65, 24.67], [3.995, 7.062, 26.668], [5.993, 8.475, 26.668], [5.993, 9.888, 24.67], [3.995, 5.65, 28.666], [3.995, 7.062, 30.663], [5.993, 8.475, 30.663], [5.993, 9.888, 28.666]]}, "superlattice_after_relaxing": {"cell_A": [[7.99, 0.0, 0.0], [0.0, 11.3, 0.0], [0.0, 0.0, 31.662]], "symbols": ["Si", "Si", "Ge", "Ge", "Ge", "Ge", "Ge", "Si", "Si", "Ge", "Si", "Si", "Ge", "Ge", "Ge", "Ge", "Si", "Ge", "Ge", "Ge", "Ge", "Ge", "Ge", "Ge", "Ge", "Ge", "Si", "Ge", "Ge", "Ge", "Si", "Si", "Si", "Si", "Ge", "Ge", "Ge", "Ge", "Ge", "Si", "Si", "Ge", "Si", "Si", "Ge", "Ge", "Ge", "Ge", "Si", "Ge", "Ge", "Ge", "Ge", "Ge", "Ge", "Ge", "Ge", "Ge", "Si", "Ge", "Ge", "Ge", "Si", "Si", "Ge", "Ge", "Ge", "Ge", "Ge", "Ge", "Ge", "Ge", "Ge", "Ge", "Ge", "Ge", "Ge", "Ge", "Ge", "Ge", "Ge", "Ge", "Ge", "Ge", "Ge", "Ge", "Ge", "Ge", "Ge", "Ge", "Ge", "Ge", "Ge", "Ge", "Ge", "Ge", "Ge", "Ge", "Ge", "Ge", "Ge", "Ge", "Ge", "Ge", "Ge", "Ge", "Ge", "Ge", "Ge", "Ge", "Ge", "Ge", "Ge", "Ge", "Ge", "Ge", "Ge", "Ge", "Ge", "Ge", "Ge", "Ge", "Ge", "Ge", "Ge", "Ge", "Ge", "Ge"], "positions_A": [[0.03, 11.288, 1.013], [0.003, 1.387, 2.917], [1.964, 2.806, 2.964], [1.964, 4.268, 0.991], [7.958, 11.273, 4.863], [0.005, 1.381, 6.873], [1.992, 2.833, 6.835], [1.993, 4.241, 4.892], [7.99, 5.667, 0.974], [0.004, 7.106, 2.901], [1.993, 8.498, 2.894], [1.994, 9.922, 1.004], [0.028, 5.647, 4.885], [7.965, 7.082, 6.876], [1.989, 8.502, 6.887], [1.989, 9.872, 4.86], [3.966, 11.265, 0.982], [3.992, 1.395, 2.906], [6.026, 2.783, 2.907], [6.028, 4.27, 0.968], [4.027, 11.252, 4.886], [3.989, 1.386, 6.877], [5.997, 2.807, 6.866], [5.998, 4.232, 4.878], [3.997, 5.655, 0.978], [3.991, 7.13, 2.926], [5.997, 8.49, 2.969], [5.997, 9.925, 1.029], [3.967, 5.642, 4.88], [4.02, 7.103, 6.852], [6.001, 8.496, 6.843], [6.001, 9.847, 4.901], [0.027, 11.284, 8.836], [0.001, 1.38, 10.743], [1.964, 2.804, 10.791], [1.965, 4.275, 8.819], [7.957, 11.273, 12.694], [-0.0, 1.41, 14.682], [1.998, 2.838, 14.666], [1.992, 4.243, 12.722], [7.983, 5.672, 8.814], [0.004, 7.11, 10.738], [1.993, 8.503, 10.726], [1.994, 9.924, 8.835], [0.027, 5.645, 12.715], [7.961, 7.082, 14.7], [1.996, 8.467, 14.696], [1.989, 9.872, 12.694], [3.968, 11.263, 8.813], [3.993, 1.39, 10.74], [6.026, 2.777, 10.756], [6.026, 4.268, 8.823], [4.026, 11.249, 12.72], [3.995, 1.406, 14.689], [5.992, 2.823, 14.708], [5.998, 4.238, 12.717], [4.004, 5.664, 8.824], [3.991, 7.135, 10.772], [5.997, 8.494, 10.784], [5.996, 9.905, 8.817], [3.968, 5.636, 12.716], [4.024, 7.081, 14.697], [5.994, 8.483, 14.656], [6.0, 9.848, 12.72], [7.987, -0.007, 16.677], [7.988, 1.407, 18.678], [1.998, 2.825, 18.671], [1.999, 4.246, 16.673], [7.992, 0.001, 20.681], [7.99, 1.41, 22.683], [1.998, 2.824, 22.678], [1.997, 4.233, 20.676], [7.991, -0.0, 24.685], [7.99, 1.415, 26.684], [1.999, 2.827, 26.676], [1.998, 4.237, 24.676], [7.992, 0.001, 28.683], [7.996, 1.38, 30.707], [1.992, 2.817, 30.68], [1.999, 4.231, 28.68], [7.983, 5.656, 16.691], [7.989, 7.062, 18.69], [1.997, 8.475, 18.687], [1.998, 9.886, 16.688], [7.99, 5.648, 20.686], [7.991, 7.062, 22.683], [1.997, 8.475, 22.685], [1.997, 9.886, 20.685], [7.99, 5.65, 24.682], [7.99, 7.057, 26.684], [1.998, 8.471, 26.687], [1.997, 9.884, 24.687], [7.991, 5.649, 28.687], [7.996, 7.062, 30.69], [1.991, 8.509, 30.708], [1.997, 9.887, 28.684], [3.999, -0.006, 16.685], [3.997, 1.407, 18.683], [5.992, 2.822, 18.694], [5.991, 4.235, 16.703], [3.994, 0.0, 20.684], [3.995, 1.41, 22.685], [5.993, 2.823, 22.685], [5.993, 4.234, 20.689], [3.995, -0.002, 24.684], [3.996, 1.412, 26.682], [5.992, 2.828, 26.676], [5.993, 4.237, 24.679], [3.994, 0.003, 28.684], [3.99, 1.388, 30.705], [5.998, 2.805, 30.674], [5.992, 4.228, 28.681], [4.002, 5.66, 16.692], [3.996, 7.063, 18.691], [5.993, 8.477, 18.665], [5.992, 9.862, 16.636], [3.995, 5.648, 20.685], [3.995, 7.062, 22.681], [5.993, 8.476, 22.673], [5.993, 9.889, 20.669], [3.996, 5.65, 24.677], [3.996, 7.057, 26.676], [5.993, 8.473, 26.681], [5.993, 9.885, 24.679], [3.995, 5.654, 28.679], [3.991, 7.086, 30.666], [6.001, 8.488, 30.691], [5.994, 9.888, 28.682]]}, "run_times": ["r²SCAN+rVV10 relaxation of a strained layer in VASP, 2 runs (4 to 32 atoms): 65 to 2,362 s each on 16 vCPUs (AMD EPYC, Intel Xeon).", "r²SCAN and HSE06 levels of a strained layer in VASP, 2 runs (4 to 32 atoms): 246 to 2,675 s each on 16 vCPUs (AMD EPYC, Intel Xeon).", "r²SCAN levels of a strained layer, without and with spin–orbit coupling, in VASP, 2 runs (4 to 32 atoms): 62 to 837 s each on 16 vCPUs (AMD EPYC, Intel Xeon).", "r²SCAN relaxation of the superlattice in VASP (128 atoms): 2,010 s on 60 vCPUs (Intel Xeon)."]}